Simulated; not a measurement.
{"formula": "Sr2NiRh3As4", "space_group": "P-4m2", "property": "Bader charges", "method": {"name": "r²SCAN, with Bader's analysis of the density", "program": "our DFT code", "known_error": "In our tests on over 100 crystals, our DFT code's and VASP's mean charges of an element differed by 0.01 e in the median, and by about 0.3 e at most, in perchlorates, where our DFT code's match a calculation with all the electrons."}, "notes": ["Sites are numbered by element in the order of the structure's list, and are given only where an element's atoms differ by 0.05 e or more.", "A Bader charge is not an oxidation state: in a salt it's usually smaller, and in an alloy it also counts how the atoms share the space.", "Our own script averages the atoms' charges, and gives any maximum of the density on a bond between two like atoms of a non-metal or metalloid to those atoms.", "Electrons between the atoms, as in an electride, count as an atom's unless the density has a maximum there."], "structure": {"cell": {"a": 4.369, "c": 9.74}, "sites": [["Sr", "2g", 0, 0.5, 0.2524], ["Ni", "1a", 0, 0, 0], ["Rh", "1b", 0.5, 0.5, 0], ["Rh", "2g", 0, 0.5, 0.6178], ["As", "1c", 0.5, 0.5, 0.5], ["As", "1d", 0, 0, 0.5], ["As", "2g", 0, 0.5, 0.8776]], "relaxed_in": "r²SCAN", "starting_structure": "a calculated one from the Alexandria database"}, "values": {"mean_charges_e": {"Sr": 1.4, "Ni": 0.02, "Rh": -0.47, "As": -0.35}, "charges_of_unlike_sites_e": {"Rh1": -0.41, "Rh2": -0.5, "As1": -0.22, "As2": -0.21, "As3": -0.49}, "mean_basin_volumes_Å3": {"Sr": 17.4, "Ni": 14.6, "Rh": 19.4, "As": 19.6}}, "ground_state": {"method": "r²SCAN", "program": "our DFT code", "energy_above_hull_meV_per_atom": 69, "magnetic_order": "none"}, "run_times": {"this_property": ["Our DFT code, r²SCAN single point with Bader charges (10 atoms, 486 k-points): 1.9 min on 4 vCPUs (Intel Xeon)."]}}